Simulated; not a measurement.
{"formula": "Mo2O5", "space_group": "I-4", "property": "lattice thermal conductivity", "of": {"temperature_K": 300}, "method": {"name": "harmonic phonons by finite displacements in r²SCAN+U", "program": "Our DFT code for the forces and phonopy 4.13 for the interpolation, with our own scripts for the force constants and sums", "known_error": "In our tests of r²SCAN, 11 of 136 crystals with a measured structure had an imaginary mode, and in 7 crystals whose lowest mode was at 20i to 73i cm⁻¹, VASP's lay within 9 cm⁻¹ of it."}, "notes": ["The electrons are smeared by 0.15 eV, which weakens any anomaly that comes from the Fermi surface.", "r²SCAN can invent an imaginary mode in a magnetic metal: in our test it gave a stable ferromagnet (hcp Co) a large one, in two programs.", "The k-points can move a metal's low modes far: in our tests a denser mesh raised one by half in one metal, and made a large imaginary one real in another.", "The spectrum is that of this magnetic state, and weak moments that the real metal lacks could hide an instability.", "Wavevectors q are in the reciprocal axes of the conventional cell.", "The remaining notes are on the crystal's structure and ground state.", "r²SCAN+U can choose the wrong magnetic order, or give one to a crystal that really has none."], "caution": "Some of these results are doubtful; see the notes after them.", "values": {"conductivity_W_per_m_K": null}, "structure": {"cell": {"a": 15.619, "c": 3.875}, "sites": [["Mo", "2a", 0, 0, 0], ["Mo", "2c", 0, 0.5, 0.25], ["Mo", "8g", 0.0854, 0.2273, -0.0014], ["Mo", "8g", 0.1374, 0.6818, 0.9986], ["O", "2b", 0, 0, 0.5], ["O", "8g", 0.0207, 0.7215, -0.0011], ["O", "8g", 0.0563, 0.1193, 0.0004], ["O", "8g", 0.0593, 0.4259, 0.4979], ["O", "8g", 0.108, 0.2538, 0.4994], ["O", "8g", 0.1545, 0.654, 0.5006], ["O", "8g", 0.1812, 0.7836, 1.002]], "relaxed_in": "r²SCAN+U (U = 2.7 eV on Mo)", "starting_structure": "a calculated one from the Open Quantum Materials Database"}, "ground_state": {"method": "r²SCAN+U", "program": "our DFT code", "energy_above_hull_meV_per_atom": 56, "magnetic_order": "ferrimagnetic", "kind_of_order_is_decided_in_this_method": false}, "notes_on_the_results": {"notes": ["No conductivity was calculated, since the Boltzmann equation needs every phonon to be real.", "The imaginary modes weren't calculated again with more k-points, although too few can make one where the bands are steep.", "There are imaginary modes at 1 of the 4 wavevectors that were calculated. The lowest calculated mode is 1022i cm⁻¹ at q = (1/2, 0, 1/2). It has 100% of its kinetic energy on O, and moves the atoms mostly along c. O moves furthest. So the crystal, as calculated, would distort at 0 K. But the noise in the force constants is put at 1.48 eV/Å², far above the usual. With a Hubbard U that can mean that the slightest shifts rearrange the electrons, so that the forces aren't proportional to them. The size of that frequency then means little.", "With a Hubbard U, so large an imaginary mode, beside unusually noisy force constants, probably means that the electrons' calculated state is itself unstable, or nearly so, to an order of charges or orbitals that its cell or symmetry leaves out. It then doesn't show that the real crystal distorts. So none of its frequencies counts as a value.", "The remaining notes are on the crystal's structure and ground state.", "Another structure of this formula, one from the Materials Project in space group Pmmn, lies 6 meV per atom below the crystal.", "The magnetic order is undecided, since the runs disagree on how the lowest states rank.", "A U works against bonds between atoms of Mo or W, and favours moments in their place. In this crystal, atoms of Mo or W have moments, and their polyhedra share edges or faces. Not all such neighbours really bond. But if these do, their moments, their couplings and the gap may be false, and a form with shorter bonds may be more stable. An oxide may also seem much more stable than it is: of 36 with such moments, the U lowered the energy above the hull in 28, and by over 100 meV per atom in 11.", "The crystal comes out as a metal with its U, which suits insulators: a U favours moments, and an order of charges or orbitals that would open a gap can be missed."]}, "run_times": {"this_property": ["Our DFT code, r²SCAN+U single point, 241 runs (spin-polarised): from 56 s (35 atoms, 96 k-points) to 15 min (70 atoms, 48 k-points) on 16 vCPUs, summing to 23 h.", "phonopy, phonon spectrum and thermal properties from given force constants (35 atoms): 5 s on 4 vCPUs (Intel Xeon).", "phonopy, phonon density of states from given force constants (35 atoms): 2 s on 4 vCPUs (Intel Xeon).", "Together these used 371 vCPU-hours."]}}